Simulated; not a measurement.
{"formula": "TaCoGe", "space_group": "F-43m", "property": "refractive index and optical absorption", "method": {"name": "r²SCAN by independent particles, moved to HSE06's gap, without excitons, local fields, phonons or spin–orbit coupling", "program": "our DFT code", "known_error": "In our tests on 54 crystals with direct gaps over 1.2 eV, it missed the refractive index measured below the gap by 3% on average, while Abbe numbers were about a quarter too high, and absorption near the edge was often only half the measured."}, "notes": ["The onsets share the error of HSE06's gap. In our tests on eight compounds of Cr, Fe, Co or Ni without moments, HSE06's gap was always wider than the measured one, by 0.5 to 2.3 eV, about as much as it lay above plain r²SCAN's.", "Coordinates of k are in the reciprocal axes of the conventional cell.", "The remaining notes are on the crystal's structure and ground state.", "In an intermetallic compound, boride, carbide or silicide of a transition metal, the gap in r²SCAN can be too wide as well as too narrow."], "caution": "Some of these results are doubtful; see the notes after them.", "structure": {"cell": {"a": 5.663}, "sites": [["Ta", "4a", 0, 0, 0], ["Co", "4c", 0.25, 0.25, 0.25], ["Ge", "4b", 0.5, 0.5, 0.5]], "relaxed_in": "r²SCAN", "starting_structure": "a calculated one from the Alexandria database"}, "values": {"refractive_index_at_long_wavelengths": 4.14, "electronic_permittivity": 17.2, "refractive_index_at_589_nm": 5.04, "abbe_number": null, "onset_of_direct_absorption_at_1_per_μm_eV": 2.29, "onset_above_band_gap_eV": 0.52, "onset_of_direct_absorption_at_10_per_μm_eV": 2.47, "direct_absorption_at_589_nm_per_μm": 0, "efficiency_of_an_ideal_solar_cell_0.5_μm_thick_by_direct_absorption_percent": 12.0}, "ground_state": {"method": "r²SCAN", "program": "our DFT code", "energy_above_hull_meV_per_atom": 0, "magnetic_order": "none"}, "repeats": [{"of": "an absorption spectrum", "report": ["Where the record gives no value, any figure that this repeat has for it isn't a value either.", "Optical spectrum by independent particles, in VASP with r²SCAN, on the structure that r²SCAN relaxed in our DFT code, without excitons, local fields, phonons or spin–orbit coupling. It takes from our DFT code what the highest bands add to ε₁. VASP's own direct gap at our DFT code's k-point is 1.96 eV, against 1.95 in our DFT code. VASP's spectrum is moved to the first run's gaps in HSE06, which weren't repeated here.", "It gives: Kane energy of the transition across the least direct gap, 0.37 eV; photon energy at which absorption reaches 1 per μm, 2.29 eV; height of the onset of absorption above the band gap, 0.53 eV; absorption coefficient at 589 nm, 0.00 per μm; spread of the onset of absorption between polarisations, 0.00 eV; refractive index at 589 nm, 5.04; birefringence at 589 nm, 0.000; electronic permittivity by independent particles, 17.18; long-wave birefringence by independent particles, 0.000; limiting solar efficiency of a film 500 nm thick, 12.0%."]}], "notes_on_the_results": {"notes": ["Every transition is moved up by 0.33 eV, which makes the least direct gap 2.29 eV, as in HSE06. The band gap in HSE06 is 1.76 eV, and without phonons nothing is absorbed between the two.", "The transition across r²SCAN's least direct gap, at a point near k = (1, 0.2, 0), is weak: its Kane energy 2|p|²/m is 0.37 eV, as a mean over polarisations. The first transition at that point whose mean Kane energy is 1 eV or more lies 0.67 eV higher.", "Up to 9 eV, the mean ε₂, smoothed by 0.1 eV, has peaks of 55 at 3.3 eV and 21 at 4.6 eV.", "The index rises by 1.1103 from 656 to 486 nm, for an Abbe number of 3.6, which doesn't count, since the crystal absorbs at or near those wavelengths.", "Sunlight (AM1.5G) offers 20.7 mA/cm² above the band gap of 1.76 eV, of which a film 500 nm thick on a mirror, with no reflection at its front, absorbs 9.1 by direct transitions. With only the radiative loss of a perfect absorber with that gap, a film's efficiency would be 12.0%. With so indirect a gap a real film also absorbs with a phonon's help, as silicon does, and could be far more efficient.", "Spin–orbit coupling, which is left out, narrows the least direct gap by 0.23 eV, and may move the onsets by as much. The absorption at 589 nm could then be much stronger."]}, "run_times": {"this_property": ["Our DFT code, HSE06 single point with band energies (3 atoms, 7×7×7 k-mesh, bands at 4 k-points): 9 s on 16 vCPUs (AMD EPYC).", "Our DFT code, r²SCAN single point with independent-particle optics (3 atoms, 7×7×7 k-mesh, 43 bands, k·p interpolation between the k-points): 19 s on 4 vCPUs (AMD EPYC).", "Our DFT code, r²SCAN single point with independent-particle optics (3 atoms, 7×7×7 k-mesh, 1 k-point for the optics, 16 empty bands): 5 s on 4 vCPUs (AMD EPYC).", "Together these used 4.0 vCPU-minutes."]}}